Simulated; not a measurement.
{"formula": "BaZnGaF7", "space_group": "P2_1/c", "property": "point defect", "of": {"defect": "O on F's site", "site": ["F", "4e", 0.0152, 0.5209, 0.7254]}, "method": {"name": "r²SCAN supercell at one k-point, searched from several starting structures in PBEsol, relaxed in VASP, given its energies by single points in our DFT code, corrected for its size, and set against HSE06's band edges", "program": "VASP 6.6.1 for the supercells' structures, with our DFT code for their energies, our DFT code for the band edges and the permittivity, and pydefect 0.10.1 for the correction", "known_error": "Twenty-four acceptors' levels were 0.26 eV from measured ones on average, and mostly too deep; formation energies were 0.5 eV off for Schottky and Frenkel pairs, nearly all in halides, and a like calculation of neutral oxygen vacancies was 0.8 eV off. All those tests but the oxygen vacancies' had VASP's energies for the supercells, and not our DFT code's. The cells weren't relaxed again in our DFT code, which would usually change the energies only slightly. A capture's relaxation and emission peak are more sensitive to that."}, "notes": ["The remaining notes are on the crystal's structure and ground state.", "The gap of a halide in r²SCAN is typically 25 to 35% too narrow, by our tests."], "caution": "Some of these results are doubtful; see the notes after them.", "values": {"host_band_gap_eV": 7.4, "stable_charges": [1, 0, -1], "transition_levels": [{"charges": "+1/0", "above_valence_band_eV": 1.4, "below_conduction_band_eV": 6.01}, {"charges": "0/-1", "above_valence_band_eV": 3.15, "below_conduction_band_eV": 4.25}], "formation_energy_with_fermi_level_at_valence_band_top_eV": {"+1": null, "0": 2.06, "-1": 5.21}, "formation_energy_with_fermi_level_in_mid_gap_eV": 1.51, "growth_for_these_energies": {"favours_the_defect": "most", "chemical_potentials_from_elements_at_0_K_eV": {"O": -1.1, "F": -2.76}, "in_equilibrium_with": ["O₂ gas at 1000 K and 1 bar", "solid BaGaF₅ from the Materials Project", "solid Ba₂Zn₇F₁₈ from the Materials Project", "solid ZnGa₂O₄ from the Materials Project"]}, "unpaired_electrons": {"+1": null, "0": 1, "-1": 0}, "capture_of_a_carrier": {"charge_before": 0, "captures": "electron", "zero_phonon_line_eV": 4.25, "relaxation_energy_eV": 1.91, "mean_phonon_energy_meV": 42, "huang_rhys_factor": null, "classical_barrier_to_nonradiative_capture_eV": null, "emission_peak_if_radiative_eV": 2.34, "emission_width_at_300_K_eV": 0.82}}, "structure": {"cell": {"a": 5.381, "b": 10.792, "c": 9.053, "beta": 94.91}, "sites": [["Ba", "4e", 0.2221, 0.1682, 0.0406], ["Zn", "4e", 0.1825, 0.5631, 0.1145], ["Ga", "4e", 0.31, 0.6204, 0.7388], ["F", "4e", 0.0152, 0.5209, 0.7254], ["F", "4e", 0.1106, 0.7329, 0.2096], ["F", "4e", 0.1509, 0.095, 0.5018], ["F", "4e", 0.2886, 0.5919, 0.5304], ["F", "4e", 0.3327, 0.6511, 0.9431], ["F", "4e", 0.4007, 0.2112, 0.7798], ["F", "4e", 0.4997, 0.5294, 0.2376]], "relaxed_in": "r²SCAN", "starting_structure": "a measured one from the Crystallography Open Database"}, "ground_state": {"method": "r²SCAN", "program": "our DFT code", "energy_above_hull_meV_per_atom": 0, "magnetic_order": "none"}, "notes_on_the_results": {"notes": ["Charges from +1 to −1 were calculated, in a supercell of 80 atoms whose images lie 10.1 Å apart. There, at one mean-value k-point, away from Γ, VASP relaxed 14 defect structures with PBEsol, and then, with r²SCAN, the best at each charge that the defect held. A relaxation stops, often at its first step in the second functional, once it is predicted to gain under 4 meV more in the first or 8 meV in the second, and that gain is counted. One that runs out of steps may have up to 50 meV left. The size correction (after Kumagai and Oba) uses a static permittivity of 8.1 to 10.3 by axis. Of three sites it is on the one that is lowest at a charge of −1, by 0.14 and 0.64 eV in PBEsol. Its other charges were started only there, and on another site its levels may differ. Of the seven sites that F has, only three were calculated.", "Aligned by the mean electrostatic potential, HSE06's valence-band top lies 1.32 eV below r²SCAN's, and its conduction-band bottom 0.46 eV above r²SCAN's, whose gap is 5.62 eV with the supercell's settings. Unless it is said below, a deep level stays put while those edges move, so its depth changes by that edge's shift.", "The formation energies and levels are from single points in our DFT code with r²SCAN, at the same k-point, on the structures that VASP relaxed: the perfect cell's and the defect's at charges of +1, 0 and −1. The elements' energies are our DFT code's too, as the chemical potentials are. The structures, the spins, the orbitals that decide which states count and the relaxation that follows a capture are VASP's. So are r²SCAN's own gap and band edges above, and the energy by which the perfect crystal traps a carrier, which therefore compares only roughly with the energies here.", "At a charge of −1, it has 1 Ga at 1.81 Å and 1 Zn at 1.91 Å, where F had 1 Ga at 1.91 Å and 1 Zn at 2.08 Å. At a charge of 0, with one unpaired electron and 84% of the atoms' spin on one O, it has 1 Ga at 1.92 Å and 1 Zn at 2.00 Å, where F had 1 Ga at 1.91 Å and 1 Zn at 2.08 Å. At a charge of +1, with two unpaired electrons and 66% of the atoms' spin on one O, it has 1 Zn at 2.01 Å, 1 Ga at 2.05 Å and 2 F at 2.44 Å, where F had 1 Ga at 1.91 Å, 1 Zn at 2.08 Å and 1 F at 2.51 Å, and lies 0.3 Å off the site.", "At a charge of 0 the defect can capture an electron from the conduction-band bottom, which frees 4.25 eV. The atoms then move, by 4.1 amu^½ Å in mass-weighted distance, and give 1.91 eV to phonons, so the emission peaks at 2.34 eV. Of that relaxation, 0.62 eV is the correction for the cell's size, mostly for the ions' polarisation beyond it. The motion and its forces are only those within the cell. By the forces that set off that motion, the phonons' mean energy is 42 meV. That makes the band 0.67 eV wide at half its height in the cold, and 0.82 eV at 300 K. The classical barrier to capture and the Huang–Rhys factor are too sensitive to the small forces that were left on the initial structure to be given. Any error in HSE06's gap passes into these energies. Stiff modes rule the phonons' mean energy, so a Huang–Rhys factor made from it would be a lower bound. The electron is taken from its band's edge, though by this method it first traps itself in this crystal, by 0.76 eV, which would lower the zero-phonon line by as much. In our tests in GaN, this method's emission peaks were 0.15 to 0.9 eV too low.", "F₂ and O₂ are taken as no richer than at 1000 K and 1 bar, and all else is at 0 K. With the Fermi level less than 2.19 eV below the conduction-band bottom its energy is below zero, so it would form until it had pushed the Fermi level back.", "By this method, the last hole at a charge of +1 is bound hardly more deeply, if at all, than one that traps itself in the perfect crystal, which gains 1.51 eV with its self-interaction avoided. So it may belong or pass to the host, and that charge may not be stable. Each charge's spin was chosen at a k-point that splits degenerate levels, and in PBEsol unless another came close there, so a higher one may be the true one. Only the nearest neighbours are listed, so longer bonds may be left out. HSE06 often makes so wide a gap too narrow, by a few tenths of an eV or, in the widest, by over 2 eV, so levels may lie further from one edge or both than is given, and one just inside the true gap may be missed. The edges' error also passes into the formation energies of charged states, and of those with a shallow or localised carrier.", "With two or more holes, this defect may have a lower structure than the search found, since the atoms around it can then bond or move in more ways than were tried. So the values that this is likeliest to change aren't given, and the others are for the structures that were found."]}, "run_times": {"this_property": ["Our DFT code, r²SCAN single point (40 atoms, 24 k-points): 7 s on 16 vCPUs (AMD EPYC 9R45).", "Our DFT code, r²SCAN single point, 4 runs (80 atoms, 1 k-point): from 62 s to 2.9 min (spin-polarised) on 4 vCPUs (Intel Xeon), summing to 7.8 min.", "Our DFT code, HSE06 single point with band energies (40 atoms, 12 k-points, bands at 1 k-point): 6.2 min on 16 vCPUs (Intel Xeon).", "Our DFT code, r²SCAN single point with band energies (40 atoms, 40 k-points, bands at 4 k-points): 14 s on 16 vCPUs (AMD EPYC).", "Our DFT code, r²SCAN DFPT Γ-point phonons, permittivity and Born charges with their ground state (40 atoms, 24 k-points, further k-points of its own for the field's response): 2.0 min on 16 vCPUs (AMD EPYC).", "pydefect, finite-size charge corrections, 16 runs: 1 to 3 s each on 4 vCPUs, summing to 32 s.", "Its runs, timed or not, include those on the perfect crystal, and any on an element, but not those behind its hull of competing phases."]}}